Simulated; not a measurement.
{"formula": "HfNb2Au", "space_group": "P4mm", "property": "Mössbauer parameters", "of": {"nucleus": "197Au"}, "method": {"name": "r²SCAN", "program": "dft", "known_error": "Those of linear gold(I) were 11 to 38% too small, and those of square-planar gold(III) up to 1.9 mm/s off, most of all where the measured one is near zero."}, "notes": ["Spin–orbit coupling is left out, which can move the gradients at and beside Hf and Au. In our tests it moved some heavy elements' by next to nothing, and Bi's in Bi₂Se₃ by over half.", "The line was fitted to shifts from −1.47 to +2.45 mm/s, so one outside that range may be further off."], "values": {"sites": {"Au": {"isomer_shift_mm_per_s": null, "quadrupole_splitting_mm_per_s": -2.28, "Vzz_1e21_V_per_m2": -21.5, "asymmetry": 0, "Vzz_axis": "along c (towards a neighbouring Nb)"}}}, "structure": {"cell": {"a": 3.417, "c": 6.39}, "sites": [["Hf", "1a", 0, 0, 0], ["Nb", "1a", 0, 0, 0.4828], ["Nb", "1b", 0.5, 0.5, 0.2621], ["Au", "1b", 0.5, 0.5, 0.7485]], "relaxed_in": "r²SCAN", "starting_structure": "a calculated one from the Alexandria database"}, "ground_state": {"method": "r²SCAN", "program": "dft", "energy_above_hull_meV_per_atom": 95, "magnetic_order": "none"}, "notes_on_the_results": {"notes": ["The parameters are for atoms at rest. Velocities are for the γ ray of 77.3 keV. The splitting has the sign of eQVzz, for the ground level's tabulated quadrupole moment Q of +547 mb (Stone, IAEA, INDC(NDS)-0833, 2021).", "At Au the isomer shift comes out as +5.39 mm/s.", "By Löwdin's projections in the DFT code, Au's d orbitals hold 9.51 electrons, and dxy + dx²−y² − (dxz + dyz)/2 − dz² is +0.04, with z along the axis of Vzz. These counts move charge from anions to cations, so they compare only between sites with like neighbours, and to about 0.03 electron. A positive imbalance makes Vzz more positive, but uneven p orbitals, which aren't counted, often outweigh it.", "The isomer shift is against a source in Pt, from the density at the nucleus by a straight line that is fitted to the measured shifts of 12 sites. It misses those by nearly a fifth of their range, so the shift isn't given as a value."]}, "run_times": {"this_property": ["r²SCAN single point with electric field gradients (4 atoms, 13,750 k-points): 2.9 min on 4 vCPUs (Intel Xeon).", "r²SCAN single point with electric field gradients on a coarser k-mesh as a check (4 atoms, 5,202 k-points): 46 s on 4 vCPUs (Intel Xeon).", "r²SCAN single point (4 atoms, 2,744 k-points): 49 s on 4 vCPUs (Intel Xeon).", "Together these used 18 vCPU-minutes."]}}